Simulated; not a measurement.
{"formula": "ZnTe", "space_group": "P6_3mc", "property": "point defect", "of": {"defect": "interstitial Zn"}, "method": {"name": "r²SCAN+rVV10 supercell at one k-point, searched from several starting structures in PBEsol, corrected for its size, and set against HSE06's band edges", "program": "VASP 6.6.1, with our DFT code for the band edges and the permittivity, and pydefect 0.10.1 for the correction"}, "notes": ["Charges from +2 to 0 were calculated, in a supercell of 112 atoms whose images lie 11.4 Å apart. There, at one mean-value k-point, away from Γ, VASP relaxed nine defect structures with PBEsol, and then, with r²SCAN+rVV10, the best at each charge that the defect held. A relaxation stops, often at its first step in the second functional, once it is predicted to gain under 4 meV more in the first or 8 meV in the second, and that gain is counted. One that runs out of steps may have up to 50 meV left. The size correction (after Kumagai and Oba) uses a static permittivity of 10.2 to 10.3 by axis.", "The remaining notes are on the crystal's structure and ground state.", "A crystal with this formula and space group has been made, but this one began from another, predicted structure, and needn't have the same arrangement of atoms.", "The gap in r²SCAN+rVV10 is typically 20 to 30% too narrow, by our tests.", "With spin–orbit coupling a gap in r²SCAN+rVV10 is usually too narrow, so it needn't be nearer the real one than the gap without."], "caution": "Some of these results are doubtful; see the notes after them.", "structure": {"cell": {"a": 4.297, "c": 28.127}, "sites": [["Zn", "2a", 0, 0, 0], ["Zn", "2b", "1/3", "2/3", 0.1248], ["Zn", "2b", "1/3", "2/3", 0.3752], ["Zn", "2b", "1/3", "2/3", 0.7499], ["Te", "2a", 0, 0, 0.0936], ["Te", "2b", "1/3", "2/3", 0.2184], ["Te", "2b", "1/3", "2/3", 0.4687], ["Te", "2b", "1/3", "2/3", 0.8438]], "relaxed_in": "r²SCAN+rVV10", "starting_structure": "a guess, made by putting other elements into another crystal's structure, and relaxing or resizing it with learned potentials"}, "values": {"host_band_gap_eV": 2.33, "stable_charges": [2, 1, 0], "further_charges_may_be_stable": true, "transition_levels": [{"charges": "+2/+1", "above_valence_band_eV": 0.84, "below_conduction_band_eV": 1.48}, {"charges": "+1/0", "above_valence_band_eV": 1.02, "below_conduction_band_eV": 1.31}], "formation_energy_with_fermi_level_at_valence_band_top_eV": {"+2": 0.18, "+1": 1.02, "0": 2.04}, "formation_energy_with_fermi_level_in_mid_gap_eV": 2.04, "growth_for_these_energies": {"favours_the_defect": "most", "chemical_potentials_from_elements_at_0_K_eV": {"Zn": 0.0}, "in_equilibrium_with": ["elemental Zn"]}, "opposite_growth": {"chemical_potentials_from_elements_at_0_K_eV": {"Zn": -1.06}, "in_equilibrium_with": ["elemental Te"], "adds_to_formation_energy_eV": 1.06}, "unpaired_electrons": {"+2": 0, "+1": 1, "0": 0}, "capture_of_a_carrier": {"charge_before": 1, "captures": "electron", "zero_phonon_line_eV": 1.31, "relaxation_energy_eV": 0.15, "mean_phonon_energy_meV": 19, "huang_rhys_factor": 7.8, "classical_barrier_to_nonradiative_capture_eV": 2.25, "emission_peak_if_radiative_eV": 1.16, "emission_width_at_300_K_eV": 0.21}}, "ground_state": {"method": "r²SCAN+rVV10", "program": "our DFT code", "energy_above_hull_meV_per_atom": 0, "magnetic_order": "none"}, "notes_on_the_results": {"notes": ["Aligned by the mean electrostatic potential, HSE06's valence-band top lies 0.26 eV below r²SCAN+rVV10's, and its conduction-band bottom 0.22 eV above r²SCAN+rVV10's, whose gap is 1.85 eV with the supercell's settings. These values leave out spin–orbit coupling, which narrows the ground state's gap by 0.27 eV. Unless it is said below, a deep level stays put while those edges move, so its depth changes by that edge's shift.", "At a charge of +2, it has 4 Te at 2.65 to 2.69 Å and 6 Zn at 3.10 to 3.19 Å. At a charge of +1, with one unpaired electron and 44% of the atoms' spin on one Zn, it has 3 Zn at 2.79 Å and 6 Te at 2.92 to 3.23 Å. At a charge of 0, it has 3 Zn at 2.73 Å and 6 Te at 2.97 to 3.29 Å.", "At a charge of +1 the defect can capture an electron from the conduction-band bottom, which frees 1.31 eV. The atoms then move, by 2.7 amu^½ Å in mass-weighted distance, and give 0.15 eV to phonons, so the emission peaks at 1.16 eV. Of that relaxation, 0.02 eV is the correction for the cell's size, mostly for the ions' polarisation beyond it. The motion and its forces are only those within the cell. By the forces that set off that motion, the phonons' mean energy is 19 meV, and so the Huang–Rhys factor is 7.8. That makes the band 0.12 eV wide at half its height in the cold, and 0.21 eV at 300 K. The two states' parabolas cross 2.3 eV up, which is the classical barrier to capture without light. Any error in HSE06's gap passes into these energies. Stiff modes rule the phonons' mean energy, so the Huang–Rhys factor is a lower bound. In our tests in GaN, this method's emission peaks were 0.15 to 0.9 eV too low.", "No run was made at a negative charge, since the search stops where PBEsol shows no level of the defect's own for more electrons, so such a state isn't ruled out.", "The charge +1 is stable by only 0.09 eV, which is within this method's error, so it may not be stable at all. Each charge's spin was chosen at a k-point that splits degenerate levels, and in PBEsol unless another came close there, so a higher one may be the true one. Only its likeliest places were calculated, so a lower one may have been missed. Only the nearest neighbours are listed, so longer bonds may be left out.", "Another form of this crystal is 1 meV per atom lower, so this one may be unstable to a distortion that this supercell can't hold."], "on_the_method": {"known_error": "This sort of defect wasn't checked systematically, but donors' levels deeper than 0.1 eV were 0.4 eV from measured ones on average, and anion vacancies' 0.6 eV; formation energies were 0.5 eV off for Schottky and Frenkel pairs, nearly all in halides, and a like calculation of neutral oxygen vacancies was 0.8 eV off."}}, "run_times": {"this_property": ["Our DFT code, r²SCAN single point, 2 runs (16 atoms): 14 s (27 k-points) and 42 s (162 k-points) on 4 vCPUs (AMD EPYC).", "Our DFT code, r²SCAN single point with band energies (16 atoms, 27 k-points, bands at 32 k-points): 18 s on 16 vCPUs (AMD EPYC).", "Our DFT code, r²SCAN single point with band energies (16 atoms, 27 k-points, bands at 3 k-points): 12 s on 4 vCPUs (AMD EPYC).", "Our DFT code, HSE06 single point with band energies (16 atoms, 27 k-points, bands at 1 k-point): 2.3 min on 16 vCPUs (Intel Xeon).", "Our DFT code, r²SCAN single point with band energies (16 atoms, 49 k-points, bands at 4 k-points): 15 s on 4 vCPUs (Intel Xeon).", "Our DFT code, r²SCAN DFPT Γ-point phonons, permittivity and Born charges with their ground state (16 atoms, 49 k-points, 200-point k-mesh for the density and further k-points of its own for the field's response): 2.6 min on 16 vCPUs (Intel Xeon).", "pydefect, finite-size charge corrections, 9 runs: 2 to 3 s each on 4 vCPUs (AMD EPYC), summing to 26 s.", "Its runs, timed or not, include those on the perfect crystal, and any on an element, but not those behind its hull of competing phases."]}}